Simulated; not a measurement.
{"fragment": "SiF4", "formula": "SiF4", "face": "Mo₃Si(110)", "about": "Part of a network of reactions for the thermal atomic layer deposition of Mo3Si on itself. The slab was cut from the crystal at rev-vdW-DF2's lattice (a = 4.891 Å), and is 6.7 Å thick, with its lowest 44% of atoms held and Si outermost. In rev-vdW-DF2 it had the lowest surface energy of 15 endings of 5 low-index faces that aren't polar, each in its smallest cell, at chemical potentials midway between those of the film's equilibria with its two neighbouring solids. In rev-vdW-DF2's tests of this slab with Cl, CO and an adatom, a finer k-mesh than the energies' moved an energy of adsorption by up to 0.008 eV (0.5%), a wider cell (where the site was the same) by 0.005 eV (0.3%), and more held layers by 0.05 eV (3.1%), where the percentages are of those energies' mean size.", "method": "Plane-wave PAW DFT. rev-vdW-DF2 made the structures and vibrations, from starts that learned potentials proposed, and r²SCAN+rVV10, optB88-vdW and RPBE are single points on those structures. optB88-vdW is close kin to rev-vdW-DF2, so their agreement shows little, and RPBE has no dispersion, so it binds large fragments too weakly. A star marks what is adsorbed. Each fragment is alone in its cell on a clean face, where a film that grows is crowded and rough. Energies are electronic, with no zero-point energy unless they say so. The slab is Mo48Si24, with its lowest 32 atoms held, in a cell of 1.35 nm² by 25 Å, with a dipole correction. Its k-mesh is 2×2 shifted for structures and 3×3 shifted for energies, which are extrapolated from a Gaussian smearing of 0.2 eV. Each energy had a search for lower electronic states. rev-vdW-DF2's also tested for a magnet, and the other methods have spin only where it found one. Free molecules and solids were relaxed in rev-vdW-DF2 too, in cells and meshes of their own, and each method has one cutoff for them and the slab. Atoms count as bonded within 1.22 times the sum of their covalent radii plus 0.1 Å, and hollows of different stacking aren't told apart. Wavenumbers are with the slab held still, so by the reduced mass the stretch of a bond to one of its atoms is too low, by up to about half where that atom is much the lighter.", "search": "The learned potential PET-MAD relaxed 112 starts, which were made by bringing the free molecule down onto the face, so a form that lies behind a barrier isn't among them. It then tried 96 changes to the lowest. Another learned potential relaxed 144 more starts. DFT relaxed 5 of the proposed structures.", "known_errors": ["Against 9 binding energies of H, O and small molecules on Ru, Rh and Ir, derived from measurements, the mean absolute error was 0.33 eV (29% of the mean size) in rev-vdW-DF2, 0.49 (43%) in r²SCAN+rVV10, 0.33 (29%) in optB88-vdW and 0.29 (25%) in RPBE. In rev-vdW-DF2, all of them were too strong. RPBE's error is mostly that of NH₃ and two alkanes, which it binds too weakly or not at all. In rev-vdW-DF2, 7 differences between them of over 0.2 eV (0.61 on average) were 25% off, and 100% had the right sign. So rev-vdW-DF2 missed our pass mark (0.2 eV and 25%, with differences under 50% off and 85% right in sign). Trends between faces are barely tested. No measured case had a halogen, a precursor or a large ligand, or was on Mo or a compound.", "A random 75 early fragments were searched again, about three times as hard and from another seed. In rev-vdW-DF2 that found a state over 0.1 eV lower (3% of a mean formation energy) in 6 of them, by at most 0.8 eV. The larger ones among them had had about 50 to 65 starts on PET-MAD, where later ones have 112."], "adsorption_energy_eV": {"reaction": "SiF4(g) → SiF4*", "rev-vdW-DF2": -0.21, "r²SCAN+rVV10": -0.28, "optB88-vdW": -0.29, "RPBE": 0.1, "range": "0.39 eV, 177% of their mean size (0.08 eV without RPBE)", "signs": "differ, but only by RPBE's"}, "formation_energy_eV": {"reaction": "4 HF(g) + SiH4(g) → SiF4* + 4 H2(g)", "rev-vdW-DF2": -5.36, "r²SCAN+rVV10": -5.81, "optB88-vdW": -5.65, "RPBE": -4.53, "range": "1.28 eV, 24% of their mean size (0.45 eV without RPBE)", "signs": "agree"}, "desorption": {"about": "Whole, by detailed balance with an ideal gas, assuming that every collision sticks with no barrier, on 15 sites a nm². It may react sooner. The adsorbate's atoms vibrate harmonically on a rigid slab, with imaginary modes and those under 50 cm⁻¹ raised to that, which understates the entropy of what is loosely bound.", "°C": [200, 300, 400], "rev-vdW-DF2_zero_point_change_on_adsorbing_eV": 0.02, "free_energy_of_adsorption_at_10_Pa_eV": {"rev-vdW-DF2": [0.86, 1.07, 1.27], "r²SCAN+rVV10": [0.8, 1.01, 1.21], "optB88-vdW": [0.78, 0.99, 1.2]}, "log10_rate_constant_per_s": {"rev-vdW-DF2": [13.1, 13.2, 13.4], "r²SCAN+rVV10": [12.4, 12.7, 12.9], "optB88-vdW": [12.2, 12.6, 12.8], "range": [0.9, 0.6, 0.6]}, "unbound_at_this_structure_or_too_weakly_bound_for_a_rate_in": ["RPBE"]}, "in_rev-vdW-DF2": {"bonded": "no bond to the slab", "bonds_to_the_slab_Å": "none, and the nearest contact is 3.34 Å", "own_bonds_Å": {"F1–Si2": 1.57, "Si2–F3": 1.57, "Si2–F4": 1.58, "Si2–F5": 1.57}, "bader_charge_e": -0.06, "bader_charges_e": {"F1": -0.84, "Si2": 3.31, "F3": -0.83, "F4": -0.86, "F5": -0.84}, "work_function_eV": {"clean": 4.7, "with_it": 4.66}, "largest_move_of_a_slab_atom_Å": 0.01, "wavenumbers_cm-1": "5 15 27 33 35 36 249 249 359 363 365 752 967 979 984", "structure_Å": "F1 0.00 0.00 3.01; Si2 0.59 -1.40 3.43; F3 0.47 -1.56 4.99; F4 -0.23 -2.55 2.73; F5 2.10 -1.49 3.01"}, "run_times": ["a search for a fragment's poses with the learned potential PET-MAD (77 atoms): 509 s on 16 vCPUs (AMD EPYC).", "relaxations with a learned potential, and not DFT (77 atoms): 18 s on one shared H100.", "rev-vdW-DF2 relaxation of a slab, 6 runs (72 to 77 atoms): 31 to 314 s each on 16 vCPUs (AMD EPYC).", "rev-vdW-DF2 single point on a slab, with a search for lower electronic states, 3 runs (72 to 77 atoms): 15 to 328 s each on 16 vCPUs (AMD EPYC).", "r²SCAN+rVV10 single point on a slab, with a search for lower electronic states, 2 runs (72 to 77 atoms): 108 to 228 s each on 16 vCPUs (AMD EPYC).", "optB88-vdW single point on a slab, with a search for lower electronic states, 2 runs (72 to 77 atoms): 43 to 66 s each on 16 vCPUs (AMD EPYC).", "RPBE single point on a slab, with a search for lower electronic states, 2 runs (72 to 77 atoms): 35 to 57 s each on 16 vCPUs (AMD EPYC).", "rev-vdW-DF2 force constants of an adsorbate by finite differences in the DFT code (77 atoms): 524 s on 16 vCPUs (AMD EPYC)."]}